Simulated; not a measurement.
{"formula": "PdIrTeO6", "space_group": "P-31c", "property": "magnetic ground state among collinear orders", "method": {"name": "r²SCAN", "program": "The DFT code, and the DFT code for spin–orbit coupling, in r²SCAN's locally collinear form", "known_error": "On oxides and halides that come out as metals without a U in our tests, it told rightly whether a magnet has a net moment or is an antiferromagnet in 25 of 44, and gave moments to 32 of 38 that have no magnetic order. Its competing phases and elements may have used any of our builds. Put on one zero, their energies agreed within 0.13 meV per atom in nine of ten, but about one magnetic run in fifty ended in another state."}, "notes": ["The moments are spins alone, and a site's is that within a sphere whose radius is about 0.4 of its atom's shortest bond.", "The values with spin–orbit coupling rest on a further run, with no atom moved and the spins started along c. All the others leave it out.", "The polarisation is averaged over about 0.1 eV.", "Without a U, r²SCAN can turn an insulating oxide or halide with moments into a metal.", "r²SCAN can give a metal moments that are too large, or that the real one lacks, and can choose the wrong order."], "caution": "Some of these results are doubtful; see the notes after them.", "structure": {"cell": {"a": 5.199, "c": 9.028}, "sites": [["Pd", "2b", 0, 0, 0], ["Ir", "2c", "1/3", "2/3", 0.25], ["Te", "2d", "2/3", "1/3", 0.25], ["O", "12i", -0.0039, 0.3583, 0.1322]], "relaxed_in": "r²SCAN", "starting_structure": "a calculated one from the Alexandria database"}, "values": {"magnetic_order": "ferrimagnetic", "kind_of_order_is_decided_in_this_method": true, "net_moment_μB_per_formula_unit": 1.0, "magnetisation_T": 0.11, "site_moments_μB": {"Pd": 1.12, "Ir": -0.26}, "spin_polarisation_at_fermi_level_percent": 100, "whole_band_gap_of_the_insulating_spin_eV": 0.52, "with_spin_orbit": {"sizes_of_spin_moments_μB": {"Pd": 1.18, "Ir": 0.13}, "net_spin_moment_μB_per_formula_unit": 1.39}, "without_it_on_the_same_k_points": {"sizes_of_spin_moments_μB": {"Pd": 1.14, "Ir": 0.27}, "net_spin_moment_μB_per_formula_unit": 1.0}, "list_of_orders": [{"order": "parallel spins on Pd with Ir opposed", "energy_meV_per_magnetic_atom": 0}, {"order": "spins opposed in all of the Pd–Pd pairs at 4.51 Å and 2/3 at 5.20 Å", "energy_meV_per_magnetic_atom": 41}, {"order": "spins opposed in all of the Pd–Pd pairs at 4.51 Å and none at 5.20 Å", "energy_meV_per_magnetic_atom": 41}, {"order": "spins opposed in none of the Pd–Pd pairs at 4.51 Å and 2/3 at 5.20 Å", "energy_meV_per_magnetic_atom": 44}]}, "ground_state": {"method": "r²SCAN", "program": "The DFT code, and the DFT code for spin–orbit coupling, in r²SCAN's locally collinear form", "energy_above_hull_meV_per_atom": 86}, "notes_on_the_results": {"notes": ["By their coarse meshes of k-points, the list's energies can be several meV off.", "This is the lowest state found from 20 collinear starts. The list's distances and energies, per Pd, are from rougher runs with fewer k-points, on one structure close to the final one. With the two compared states relaxed and with the full k-points, the best other state whose large spins aren't parallel (spins opposed in none of the pairs at 4.51 Å and 1/3 at 5.20 Å) lies 14.3 meV per Pd higher.", "It is a half-metal, with its gap in the minority spin.", "Spin–orbit coupling takes the ground state's density of states at the Fermi level from 0.34 to 0.10 per eV per atom. The states vary steeply with energy near the Fermi level, so their average can be far from the density at that level itself.", "With spin–orbit coupling, Ir's spin density can point many ways within each atom, and r²SCAN has no unique form for that. The run with it takes the locally collinear form, which follows the spin's direction at each point. The gap and Ir's spin can depend strongly on that choice, and on the code. The projected form, which is the DFT code's default and takes only the spin along one axis, tends to give narrower gaps, and the multicollinear form wider ones. None is known to be the most accurate.", "The integral of the spin density's size, whatever its direction, is 2.29 μB per formula unit with the coupling and 2.01 without it."]}}